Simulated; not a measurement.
{"formula": "Ni4AlSi2", "space_group": "P2_1/m", "property": "plasma frequency and Fermi velocity", "method": {"name": "r²SCAN", "program": "The DFT code and BoltzTraP2 26.3.1", "known_error": "In our tests on 28 metals, its plasma frequencies missed the measured ones by 13% in the median and were mostly too high, most of all in the magnets Fe and FeSn, at 1.7 and 2.6 times the measured."}, "notes": ["BoltzTraP2 interpolated the bands from 2613 irreducible k-points. The sums over the Fermi surface are at 300 K, without spin–orbit coupling. The plasma frequency is Drude's, unscreened. All electrons are taken to have one mean free path λ, which isn't calculated. Correlations that make electrons heavier are left out."], "values": {"plasma_frequency_eV": 3.66, "rms_fermi_velocity_1e5_m_per_s": 3.81, "resistivity_times_mean_free_path_1e-16_ohm_m2": 15.2, "lowest_plasma_frequency_eV": 2.96, "highest_plasma_frequency_eV": 4.56, "resistivity_times_mean_free_path_along_best_axis_1e-16_ohm_m2": 10.5, "resistivity_times_mean_free_path_along_worst_axis_1e-16_ohm_m2": 21.5}, "structure": {"cell": {"a": 5.811, "b": 3.718, "c": 7.479, "beta": 95.35}, "sites": [["Ni", "2e", 0.0054, 0.25, 0.3577], ["Ni", "2e", 0.4596, 0.25, 0.388], ["Ni", "2e", 0.66, 0.25, 0.0911], ["Ni", "2e", 0.9774, 0.25, 0.8815], ["Al", "2e", 0.2888, 0.25, 0.6853], ["Si", "2e", 0.2722, 0.25, 0.1054], ["Si", "2e", 0.7721, 0.25, 0.599]], "relaxed_in": "r²SCAN", "starting_structure": "a calculated one from the Alexandria database"}, "ground_state": {"method": "r²SCAN", "program": "dft", "energy_above_hull_meV_per_atom": 51, "magnetic_order": "none"}, "notes_on_the_results": {"notes": ["The plasma frequency is 4.56 eV along b, 3.25 at 3° from a and 2.96 at 3° from the normal to the ab plane, with a root mean square of 3.66. On their own k-mesh, these sums have 0.40 states per eV and atom at the Fermi level.", "The resistivity times λ is 10.5 × 10⁻¹⁶ Ω m² along b, 18.1 at 3° from a and 21.5 at 3° from the normal to the ab plane, with a harmonic mean of 15.2."]}, "run_times": {"this_property": ["r²SCAN single point with band energies, 10 runs (14 atoms, 280 k-points): from 13 s (bands at 131 k-points) to 28 s (bands at 871 k-points) on 16 vCPUs (AMD EPYC), summing to 3.4 min.", "BoltzTraP2, band interpolation and Boltzmann transport, 4 runs (14 atoms, 7 bands): from 5 s (131 irreducible k-points) to 28 s (2,613 irreducible k-points) on 4 vCPUs (Intel Xeon), summing to 43 s.", "Together these used 56 vCPU-minutes."]}}